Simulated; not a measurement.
{"formula": "ZnBe2S3", "space_group": "Fdd2", "property": "point defect", "of": {"defect": "Be vacancy", "site": ["Be", "8a", 0, 0, 0.4999]}, "method": {"name": "r²SCAN supercell at one k-point, searched from several starting structures in PBEsol, corrected for its size, and set against HSE06's band edges", "program": "VASP 6.6.1, with our DFT code for the band edges and the permittivity, and pydefect 0.10.1 for the correction", "known_error": "This sort of defect wasn't checked systematically, but donors' levels deeper than 0.1 eV were 0.4 eV from measured ones on average, and anion vacancies' 0.6 eV, and localised holes were up to 0.8 eV too deep; formation energies were 0.5 eV off for Schottky and Frenkel pairs, nearly all in halides, and a like calculation of neutral oxygen vacancies was 0.8 eV off."}, "notes": ["At a charge of 0 or above, the vacancy's holes can bond the anions around it in many ways. So further starting structures brought those anions together, or moved one towards the empty site. The most promising new structures, if any, were also relaxed in r²SCAN, and count where it finds them clearly lower. A still lower one isn't ruled out.", "The remaining notes are on the crystal's structure and ground state.", "The gap in r²SCAN is typically 20 to 30% too narrow, by our tests."], "caution": "Some of these results are doubtful; see the notes after them.", "structure": {"cell": {"a": 7.148, "b": 21.424, "c": 10.031}, "sites": [["Zn", "16b", 0.0017, 0.1696, 0], ["Be", "8a", 0, 0, 0.0005], ["Be", "8a", 0, 0, 0.4999], ["Be", "16b", 0.0009, 0.1656, 0.4991], ["S", "16b", 0.0018, 0.2576, 0.1332], ["S", "16b", 0.0161, 0.4212, 0.6233], ["S", "16b", 0.0162, 0.0825, 0.6174]], "relaxed_in": "r²SCAN", "starting_structure": "a calculated one from the Alexandria database"}, "values": {"host_band_gap_eV": 4.1, "stable_charges": [2, 0, -1, -2], "further_charges_may_be_stable": true, "transition_levels": [{"charges": "+2/0", "above_valence_band_eV": 0.58, "below_conduction_band_eV": 3.52}, {"charges": "0/-1", "above_valence_band_eV": null, "below_conduction_band_eV": null}, {"charges": "-1/-2", "above_valence_band_eV": 1.53, "below_conduction_band_eV": 2.57, "kind": "hole localised at the defect"}], "formation_energy_with_fermi_level_at_valence_band_top_eV": {"+2": 1.49, "0": 2.65, "-1": 3.37, "-2": 4.9}, "formation_energy_with_fermi_level_in_mid_gap_eV": 0.8, "growth_for_these_energies": {"favours_the_defect": "most", "chemical_potentials_from_elements_at_0_K_eV": {"Be": -2.44}, "in_equilibrium_with": ["the phases into which the crystal would decompose, in its place", "elemental S", "solid BeS from the Materials Project"]}, "opposite_growth": {"chemical_potentials_from_elements_at_0_K_eV": {"Be": -0.48}, "in_equilibrium_with": ["the phases into which the crystal would decompose, in its place", "elemental Zn", "solid BeS from the Materials Project", "solid ZnS from the Materials Project"], "adds_to_formation_energy_eV": 1.96}, "unpaired_electrons": {"+2": 0, "0": 0, "-1": 1, "-2": 0}, "capture_of_a_carrier": {"charge_before": -1, "captures": "electron", "zero_phonon_line_eV": 2.57, "relaxation_energy_eV": 0.43, "mean_phonon_energy_meV": 52, "huang_rhys_factor": 8.3, "classical_barrier_to_nonradiative_capture_eV": 2.63, "emission_peak_if_radiative_eV": 2.13, "emission_width_at_300_K_eV": 0.41}}, "ground_state": {"method": "r²SCAN", "program": "our DFT code", "energy_above_hull_meV_per_atom": 19, "magnetic_order": "none"}, "notes_on_the_results": {"notes": ["Charges from +4 to −2 were calculated, in a supercell of 72 atoms whose images lie 10.0 Å apart. There, at one mean-value k-point, away from Γ, VASP relaxed 41 defect structures with PBEsol, and then, with r²SCAN, the best at each charge that the defect held. A relaxation stops, often at its first step in the second functional, once it is predicted to gain under 4 meV more in the first or 8 meV in the second, and that gain is counted. One that runs out of steps may have up to 50 meV left. The size correction (after Kumagai and Oba) uses a static permittivity of 7.7 to 7.8 by axis. Of three sites it is on the one that is lowest at a charge of −2, by 0.13 and 0.16 eV in PBEsol. Its other charges were started only there, and on another site its levels may differ.", "Aligned by the mean electrostatic potential, HSE06's valence-band top lies 0.46 eV below r²SCAN's, and its conduction-band bottom 0.09 eV above r²SCAN's, whose gap is 3.56 eV with the supercell's settings. Unless it is said below, a deep level stays put while those edges move, so its depth changes by that edge's shift.", "The level (+2/0) is where those two charges cross, but the charge +1 may be stable between them, since no state was found that holds its electron, but with a calculated band mass of 0.39 free-electron masses that would be bound too tightly for a hydrogen-like model. The charge of 0 may not be stable at all, since the state at a charge of +1 may lie lower. The level (0/−1) isn't settled, since if the localised hole comes out too deep, it comes out too near the valence band. The crossing (0/−2) doesn't depend on that, and lies 1.13 eV above the valence-band top. At the level (−1/−2) the hole is localised on a single S (one with 2 Be and 1 Zn neighbours). Its energy is taken from the orbital that it empties, in the distorted cell with that orbital filled, since r²SCAN would spread it out, and moves with the valence-band top from r²SCAN to HSE06.", "At a charge of −2, its 4 nearest S (at first 2.14 Å away) move about 0.1 Å outwards. At a charge of 0, one S atom nearby moves 1.0 Å, and then has 1 S at 2.14 Å, 1 Be at 2.19 Å and 1 Zn at 2.37 Å. At a charge of +2, one S atom nearby moves 1.8 Å, into the empty site, and then has 2 S at 2.09 Å. At a charge of −1 the defect has the localised hole. 64% of its orbital is on one S, with 6% on another S nearby. The first S's 2 bonds to Be, of 2.05 Å, lengthen by between 0.07 and 0.10 Å, and its bond to Zn, of 2.24 Å, lengthens by 0.07 Å. The S moves 0.18 Å relative to those neighbours.", "These energies put the crystal 19 meV per atom above its competing phases of other formulas, which is within the functional's error, so it is taken as level with them, which narrows the chemical potentials' range or fixes them.", "At a charge of −1 the defect can capture an electron from the conduction-band bottom, which frees 2.57 eV. The atoms then move, by 1.9 amu^½ Å in mass-weighted distance, and give 0.43 eV to phonons, so the emission peaks at 2.13 eV. Of that relaxation, 0.12 eV is the correction for the cell's size, mostly for the ions' polarisation beyond it. The motion and its forces are only those within the cell. By the forces that set off that motion, the phonons' mean energy is 52 meV, and so the Huang–Rhys factor is 8.3. That makes the band 0.35 eV wide at half its height in the cold, and 0.41 eV at 300 K. The two states' parabolas cross 2.6 eV up, which is the classical barrier to capture without light. Any error in HSE06's gap passes into these energies. Stiff modes rule the phonons' mean energy, so the Huang–Rhys factor is a lower bound. In our tests in GaN, this method's emission peaks were 0.15 to 0.9 eV too low.", "These further numbers aren't settled. A state at a charge of +1 isn't counted, since this method can't put a further, loosely held hole on the same footing as the trapped first one. If it is counted, then by r²SCAN's own states, at +4, +3, +2, +1, 0, −1 and −2, without the trapped one, the metastable (+2/+1) lies 0.65 eV above the valence-band top.", "These numbers aren't settled, and are only for information. Counted from the valence-band top, the runs put the level (0/−1) at 0.72 eV.", "With the Fermi level at the valence-band top, the formation energy is 2.50 eV at a charge of +4. By these runs that charge is never stable, and in a larger cell the defect may not keep it.", "With the Fermi level less than 1.65 eV below the conduction-band bottom its energy is below zero, so it would form until it had pushed the Fermi level back.", "Only the nearest neighbours are listed, so longer bonds may be left out. HSE06 often makes so wide a gap too narrow, by a few tenths of an eV or, in the widest, by over 2 eV, so levels may lie further from one edge or both than is given, and one just inside the true gap may be missed. The edges' error also passes into the formation energies of charged states, and of those with a shallow or localised carrier."]}, "run_times": {"this_property": ["Our DFT code, r²SCAN single point (24 atoms, 32 k-points): 13 s on 4 vCPUs (Intel Xeon).", "Our DFT code, HSE06 single point with band energies (24 atoms, 15 k-points, bands at 1 k-point): 45 s on 16 vCPUs (AMD EPYC).", "Our DFT code, r²SCAN single point with band energies (24 atoms, 63 k-points, bands at 4 k-points): 18 s on 4 vCPUs (Intel Xeon).", "Our DFT code, r²SCAN DFPT Γ-point phonons, permittivity and Born charges with their ground state (24 atoms, 32 k-points, further k-points of its own for the field's response): 78 s on 16 vCPUs (AMD EPYC).", "pydefect, finite-size charge corrections, 45 runs: 2 to 9 s each on 4 vCPUs (AMD EPYC), summing to 2.6 min.", "Its runs, timed or not, include those on the perfect crystal, and any on an element, but not those behind its hull of competing phases."]}}